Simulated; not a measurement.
{"formula": "Y4Au5Zn3", "space_group": "Pm", "property": "orbital make-up of the electronic states", "method": {"name": "r²SCAN, with Löwdin's projections of the states", "program": "our DFT code", "known_error": "In our tests on 61 crystals, our DFT code and VASP agreed within 0.05 eV on a centre and 1 point on a share nine times in ten, but another choice of orbitals often changes a share by 10 to 60% of itself, and typically moves a centre by 0.1 eV, or by 0.3 for an early metal's d and 0.7 for a metal's p."}, "notes": ["Our DFT code projects the states on free atoms' orbitals, made orthogonal by Löwdin's method, and our own script averages over energy, so counts and shares are approximate.", "A shell's centre is the mean energy of the middle 80% of its filled states, over all its element's atoms, and its marks are the means around their 10% and 90% points. Its count includes its share of the bonds, so a formally empty shell has one too.", "In our tests against measurement (in arXiv:1505.05245 and arXiv:2007.11150), r²SCAN put the d states of Zn and Cd 1.6 to 3.2 eV too high.", "Energies are from the Fermi level, and states are counted down to −12 eV, or −17 for Y 4d and Zn 3d. A shell may have gaps between its marks, so its centre is a mean and needn't be a level. Weight in a distant band can pull a mark far out, and the centre too.", "Densities of states are of both spins, and are converged to about 5%, except beside narrow peaks and in dips. Those at the Fermi level are averaged over about 0.1 eV, so beside a steep edge they take in its tail.", "The d shell of Y is wide enough to take in part of the neighbours' states, so its weight in the filled states and at the Fermi level can be too high.", "These states are calculated without spin–orbit coupling, which would split Au 5d."], "caution": "Some of these results are doubtful; see the notes after them.", "structure": {"cell": {"a": 6.9, "b": 4.545, "c": 7.882, "beta": 89.95}, "sites": [["Y", "1a", 0, 0, 0], ["Y", "1a", 0.5008, 0, 0.9264], ["Y", "1b", 0.0131, 0.5, 0.4184], ["Y", "1b", 0.5084, 0.5, 0.4938], ["Au", "1a", 0.2192, 0, 0.6399], ["Au", "1a", 0.2936, 0, 0.2976], ["Au", "1a", 0.7343, 0, 0.2995], ["Au", "1b", 0.2839, 0.5, 0.1006], ["Au", "1b", 0.7788, 0.5, 0.798], ["Zn", "1a", 0.8071, 0, 0.6309], ["Zn", "1b", 0.1894, 0.5, 0.785], ["Zn", "1b", 0.7037, 0.5, 0.1291]], "relaxed_in": "r²SCAN", "starting_structure": "a guess, made by putting other elements into another crystal's structure, and relaxing or resizing it with learned potentials"}, "values": {"filled_shells": {"Y 4d": {"electrons_per_atom": 2.3, "centre_eV": -2.5, "lower_mark_eV": -6.2, "upper_mark_eV": -0.2}, "Au 5d": {"electrons_per_atom": 9.6, "centre_eV": -5.03, "lower_mark_eV": -6.3, "upper_mark_eV": -3.8}, "Zn 3d": {"electrons_per_atom": 10.0, "centre_eV": -7.42, "lower_mark_eV": -7.6, "upper_mark_eV": -6.7}}, "states_at_the_fermi_level_per_eV_per_atom": 0.57, "mean_states_per_eV_per_atom_in_ranges_from_the_fermi_level": {"−1.5 to 0 eV": 0.45, "−0.3 to 0 eV": 0.62, "0 to 0.3 eV": 0.56, "0 to 1.5 eV": 0.59}, "shares_at_the_fermi_level_percent": {"Y 4d": 54, "Au 5d": 4, "the rest": 42}, "states_at_the_fermi_level_per_eV_per_atom_of_its_element": {"Y 4d": 0.92, "Au 5d": 0.057, "Zn 3d": 0.007}}, "ground_state": {"method": "r²SCAN", "program": "our DFT code", "energy_above_hull_meV_per_atom": 15, "magnetic_order": "none"}, "notes_on_the_results": {"notes": ["Within 1.5 eV of the Fermi level the density of states, per eV and atom and averaged over about 0.1 eV, is highest (0.76) at +1.00 eV. Within 1.5 eV of the Fermi level it is lowest (0.23) at the lower end of that range.", "The rest of the states lies in shells that aren't named, such as most elements' outer s, or in no orbital, as between the atoms. At the Fermi level it is so large that the named shells are a poor description. Most metals' empty p shells aren't projected on, so their neighbours' counts and shares take in part of that weight."]}, "run_times": {"this_property": ["Our DFT code, r²SCAN single point with density of states (12 atoms, 200 k-points, 1,350-point k-mesh for the density of states): 1.9 min on 16 vCPUs (AMD EPYC)."]}}